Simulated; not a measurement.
{"formula": "Sc2Ni4P3", "space_group": "P-62m", "property": "plasma frequency and Fermi velocity", "method": {"name": "r²SCAN", "program": "The DFT code and BoltzTraP2 26.3.1", "known_error": "In our tests on 28 metals, its plasma frequencies missed the measured ones by 13% in the median and were mostly too high, most of all in the magnets Fe and FeSn, at 1.7 and 2.6 times the measured."}, "notes": ["BoltzTraP2 interpolated the bands from 288 irreducible k-points. The sums over the Fermi surface are at 300 K, without spin–orbit coupling. The plasma frequency is Drude's, unscreened. All electrons are taken to have one mean free path λ, which isn't calculated. Correlations that make electrons heavier are left out."], "values": {"plasma_frequency_eV": 1.57, "rms_fermi_velocity_1e5_m_per_s": 1.72, "resistivity_times_mean_free_path_1e-16_ohm_m2": 39.5, "lowest_plasma_frequency_eV": 0.76, "highest_plasma_frequency_eV": 2.49, "resistivity_times_mean_free_path_along_best_axis_1e-16_ohm_m2": 17.3, "resistivity_times_mean_free_path_along_worst_axis_1e-16_ohm_m2": 111}, "structure": {"cell": {"a": 12.1, "c": 3.678}, "sites": [["Sc", "2c", "1/3", "2/3", 0], ["Sc", "3f", 0.4401, 0, 0], ["Sc", "3g", 0.8198, 0, 0.5], ["Ni", "1a", 0, 0, 0], ["Ni", "3g", 0.2755, 0, 0.5], ["Ni", "6j", 0.1839, 0.3754, 0], ["Ni", "6k", 0.1243, 0.6408, 0.5], ["P", "3f", 0.1756, 0, 0], ["P", "3f", 0.6509, 0, 0], ["P", "6k", 0.1729, 0.4803, 0.5]], "relaxed_in": "r²SCAN", "starting_structure": "a calculated one from the Materials Cloud three-dimensional crystals database, as copied in the data set Massive Atomic Diversity"}, "ground_state": {"method": "r²SCAN", "program": "dft", "energy_above_hull_meV_per_atom": 0, "magnetic_order": "none"}, "notes_on_the_results": {"notes": ["The plasma frequency is 0.76 eV in the ab plane and 2.49 along c, with a root mean square of 1.57. On their own k-mesh, these sums have 0.41 states per eV and atom at the Fermi level.", "The resistivity times λ is 111 × 10⁻¹⁶ Ω m² in the ab plane and 17.3 along c, with a harmonic mean of 39.5."]}, "run_times": {"this_property": ["r²SCAN single point with band energies, 7 runs (36 atoms, 176 k-points): from 52 s (bands at 28 k-points) to 4.4 min (bands at 320 k-points) on 16 vCPUs (AMD EPYC), summing to 19 min.", "BoltzTraP2, band interpolation and Boltzmann transport, 4 runs (36 atoms): from 3 s (17 bands, 28 irreducible k-points) to 6 s (18 bands, 70 irreducible k-points) on 4 vCPUs (Intel Xeon), summing to 18 s.", "Together these used 5.0 vCPU-hours."]}}